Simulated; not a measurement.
{"formula": "AgCu2PS4", "space_group": "Pmn2_1", "property": "surface energy and band edges", "of": {"face": "(1 1 0)", "termination": "AgS, with CuS at 0.37 Å beneath it as cut"}, "method": {"name": "r²SCAN on a slab, with HSE06 for the band edges that are marked so", "program": "dft", "known_error": "In our tests on ten faces, ionisation energies were on average 0.4 eV off in HSE06 and 0.8 in r²SCAN, and up to 1.1 and 1.7 too low (MgO), and seven faces' affinities 0.3 and 0.4 eV off on average, and up to 0.9 and 1.2; the surface energy is untested."}, "notes": ["The cut breaks 6.6 Cu–S (2.29 to 2.31 Å) and 3.3 Ag–S (2.58 Å) bonds per nm², for the two new faces together.", "The slab is bare and stoichiometric. A learned potential (PET-OMat) chose its cut and starting positions, from which r²SCAN relaxed it, with its middle held. A reconstruction may have been missed.", "The remaining notes are on the crystal's structure and ground state.", "r²SCAN puts Cu's and Ag's filled d levels too high, so such a compound's gap is typically 0.6 to 1.1 eV too narrow, and can close."], "structure": {"cell": {"a": 7.633, "b": 6.267, "c": 6.176}, "sites": [["Ag", "2a", 0, 0.1486, 0], ["Cu", "4b", 0.2486, 0.3187, 0.5009], ["P", "2a", 0, 0.8129, 0.5085], ["S", "2a", 0, 0.1343, 0.5937], ["S", "2a", 0, 0.779, 0.174], ["S", "4b", 0.2204, 0.6622, 0.6333]], "relaxed_in": "r²SCAN", "starting_structure": "a calculated one from the Materials Project", "slab": {"atoms": 80, "thickness_A": 24.2, "surface_cell": {"a": 6.18, "b": 9.88, "gamma": 90.0}}}, "values": {"surface_energy_J_per_m2": 0.23, "ionisation_energy_eV": 5.05, "electron_affinity_eV": 3.52, "ionisation_energy_hse06_eV": 5.65, "electron_affinity_hse06_eV": 3.23, "gap_at_face_eV": 1.52, "tensile_surface_stress_averaged_over_directions_N_per_m": -0.4, "outer_atoms_move_out_from_slab_middle_A": {"S": 0.07, "Ag": -0.48}}, "ground_state": {"method": "r²SCAN", "program": "dft", "energy_above_hull_meV_per_atom": 0, "magnetic_order": "none"}, "run_times": {"this_property": ["The learned potential PET-OMat, first guess at the structure, which DFT may not use (16 atoms): 7 s on 4 vCPUs (Intel Xeon).", "The learned potential PET-OMat, screening and relaxations of candidate slabs, 3 runs (at most 128 atoms): from 70 s (1 face) to 7.1 min (14 faces) on 16 vCPUs (AMD EPYC), summing to 11 min.", "r²SCAN relaxation in a fixed cell, 6 runs (cell with vacuum): from 43 s (32 atoms, 9 k-points, 4 steps) to 13 min (96 atoms, 3 k-points, 6 steps) on 16 vCPUs, summing to 26 min.", "r²SCAN single point, 7 runs: from 11 s (16 atoms, 48 k-points) to 3.9 min (64 atoms, 2 k-points, cell with vacuum) on 4 vCPUs, summing to 9.6 min.", "r²SCAN single point, 5 runs (cell with vacuum): from 40 s (48 atoms, 12 k-points) to 5.9 min (96 atoms, 8 k-points) on 16 vCPUs, summing to 12 min.", "r²SCAN single point with band energies, 3 runs (cell with vacuum): from 1.8 min (48 atoms, 12 k-points, bands at 16 k-points) to 22 min (96 atoms, 8 k-points, bands at 14 k-points) on 16 vCPUs, summing to 31 min.", "r²SCAN single point with band energies (16 atoms, 36 k-points, bands at 1 k-point): 10 s on 4 vCPUs (AMD EPYC).", "HSE06 single point with band energies (16 atoms, 36 k-points, bands at 4 k-points): 2.0 min on 16 vCPUs (Intel Xeon).", "HSE06 single point, 2 runs (4 k-points, cell with vacuum): 4.0 min (32 atoms) and 30 min (48 atoms) on 16 vCPUs (AMD EPYC).", "HSE06 single point (64 atoms, 2 k-points, cell with vacuum): 15 min on 32 vCPUs (Intel Xeon).", "Together these used 40 vCPU-hours.", "These runs were for 3 cuts of its faces together."]}}